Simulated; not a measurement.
{"formula": "PrCo2Al8", "space_group": "Pbam", "property": "electric field gradients and quadrupole couplings", "method": {"name": "r²SCAN", "program": "our DFT code", "known_error": "In our tests on 74 crystals, 83 quadrupole couplings of various elements lay typically 10% from the measured ones, and within 25% four times in five, though small ones can be far off."}, "notes": ["The gradients are for atoms at rest. Vzz is the tensor's principal value of largest size. A coupling is the size of eQVzz/h, for the isotope's tabulated quadrupole moment Q (Stone, IAEA, INDC(NDS)-0833, 2021). A site's number counts its element's sites in the structure's order.", "In our tests on five metals of lanthanides with 4f in the core, each relaxed in both codes, our DFT code's and VASP's gradients at atoms other than the lanthanide and Pt differed by up to a quarter, and small ones and their asymmetries by more.", "Any hyperfine field from the 4f moments of Pr is left out.", "The remaining notes are on the crystal's structure and ground state.", "Pr is calculated as trivalent, with its 4f electrons held in the core, so their moment and levels are left out. Its PAW file is pslibrary's, regenerated with an added f projector that was set by agreement with VASP."], "caution": "Some of these results are doubtful; see the notes after them.", "values": {"sites": {"Pr": {"Vzz_1e21_V_per_m2": null}, "Co1": {"Vzz_1e21_V_per_m2": -2.52, "asymmetry": 0.58, "isotope": "59Co", "quadrupole_coupling_size_MHz": 25.6, "highest_NQR_line_MHz": 5.28}, "Co2": {"Vzz_1e21_V_per_m2": -3.61, "asymmetry": 0.27, "isotope": "59Co", "quadrupole_coupling_size_MHz": 36.7, "highest_NQR_line_MHz": 7.8}, "Al1": {"Vzz_1e21_V_per_m2": -4.1, "asymmetry": 0.01, "Vzz_axis": "towards a neighbouring Co", "isotope": "27Al", "quadrupole_coupling_size_MHz": 14.5, "highest_NQR_line_MHz": 4.36}, "Al2": {"Vzz_1e21_V_per_m2": 4.0, "asymmetry": 0.41, "Vzz_axis": "at 89° to its shortest bond (to Co)", "isotope": "27Al", "quadrupole_coupling_size_MHz": 14.2, "highest_NQR_line_MHz": 4.12}, "Al3": {"Vzz_1e21_V_per_m2": -4.15, "asymmetry": 0.04, "Vzz_axis": "towards a neighbouring Co", "isotope": "27Al", "quadrupole_coupling_size_MHz": 14.7, "highest_NQR_line_MHz": 4.42}, "Al4": {"Vzz_1e21_V_per_m2": -3.87, "asymmetry": 0.26, "Vzz_axis": "towards a neighbouring Co", "isotope": "27Al", "quadrupole_coupling_size_MHz": 13.7, "highest_NQR_line_MHz": 4.06}, "Al5": {"Vzz_1e21_V_per_m2": 1.2, "asymmetry": 0.03, "Vzz_axis": "at 88° to its shortest bond (to Co)", "isotope": "27Al", "quadrupole_coupling_size_MHz": 4.26, "highest_NQR_line_MHz": 1.28}, "Al6": {"Vzz_1e21_V_per_m2": 1.58, "asymmetry": 0.29, "Vzz_axis": "at 87° to its shortest bond (to Co)", "isotope": "27Al", "quadrupole_coupling_size_MHz": 5.62, "highest_NQR_line_MHz": 1.66}, "Al7": {"Vzz_1e21_V_per_m2": 1.83, "asymmetry": 0.42, "Vzz_axis": "at 86° to its shortest bond (to Co)", "isotope": "27Al", "quadrupole_coupling_size_MHz": 6.48, "highest_NQR_line_MHz": 1.88}, "Al8": {"Vzz_1e21_V_per_m2": 2.35, "asymmetry": 0.16, "Vzz_axis": "at 83° to its shortest bond (to Co)", "isotope": "27Al", "quadrupole_coupling_size_MHz": 8.33, "highest_NQR_line_MHz": 2.49}, "Al9": {"Vzz_1e21_V_per_m2": 2.54, "asymmetry": 0.16, "Vzz_axis": "at 85° to its shortest bond (to Co)", "isotope": "27Al", "quadrupole_coupling_size_MHz": 9.0, "highest_NQR_line_MHz": 2.69}}}, "structure": {"cell": {"a": 12.417, "b": 14.322, "c": 3.987}, "sites": [["Pr", "4g", 0.1592, 0.1817, 0], ["Co", "4g", 0.0346, 0.5944, 0], ["Co", "4g", 0.1515, 0.9036, 0], ["Al", "2a", 0, 0, 0], ["Al", "2d", 0, 0.5, 0.5], ["Al", "4g", 0.096, 0.7472, 0], ["Al", "4g", 0.1593, 0.4559, 0], ["Al", "4h", 0.0275, 0.8684, 0.5], ["Al", "4h", 0.0461, 0.3217, 0.5], ["Al", "4h", 0.1582, 0.6197, 0.5], ["Al", "4h", 0.169, 0.0074, 0.5], ["Al", "4h", 0.236, 0.8289, 0.5]], "relaxed_in": "r²SCAN", "starting_structure": "a calculated one from the Materials Project"}, "ground_state": {"method": "r²SCAN", "program": "our DFT code", "energy_above_hull_meV_per_atom": 0, "magnetic_order_without_4f_moments": "none"}, "notes_on_the_results": {"notes": ["In 10²¹ V/m², Vzz comes out as −9.1 (asymmetry 0.39) at Pr. That isn't given as a value, since the 4f electrons are frozen as a round shell, which leaves out their own gradient.", "By Löwdin's projections, Al1's p orbital along the axis of Vzz holds 0.84 electrons, and the two across it 0.68 each on average; Al2's p orbital along the axis of Vzz holds 0.64 electrons, and the two across it 0.83 each on average; Al3's p orbital along the axis of Vzz holds 0.84 electrons, and the two across it 0.68 each on average. These counts move charge from anions to cations, so they compare only between sites with like neighbours, and to about 0.03 electron. In our tests an imbalance of under 0.2 electron followed the gradient poorly.", "At Co1 and Co2, a coarser mesh of k-points may change the gradient by up to a quarter, or by 0.04 × 10²¹ V/m² where it is small."]}, "run_times": {"this_property": ["Our DFT code, r²SCAN single point with electric field gradients, 2 runs (44 atoms): 32 s (108 k-points) and 54 s (162 k-points) on 16 vCPUs (AMD EPYC).", "Our DFT code, r²SCAN single point (44 atoms, 132 k-points): 55 s on 16 vCPUs (AMD EPYC).", "Together these used 38 vCPU-minutes."]}}